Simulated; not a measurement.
{"formula": "Na2Nb2Se3S", "space_group": "P3m1", "property": "relaxed structure and formation energy", "method": {"name": "r²SCAN", "program": "dft", "known_error": "On compounds other than oxides and halides in our tests, it missed measured formation enthalpies by 0.06 eV per atom and volumes by 1.6% on average. Its competing phases and elements may have used any of our builds. Put on one zero, their energies agreed within 0.13 meV per atom in nine of ten, but about one magnetic run in fifty ended in another state."}, "notes": ["A learned potential took the relaxation's first steps, and DFT finished it. No distortion of lower symmetry was looked for, except any that an order of spins or orbitals brings, so the crystal may be unstable against one.", "The hull is built from a list of measured and predicted phases of these elements, in the same method. Most of those were relaxed by a learned potential and then loosely by DFT, which in a few left the potential's cell as it was.", "In our tests the cohesive energies of 22 transition metals missed by 0.4 eV per atom on average, and a compound carries its elements' errors in proportion.", "A label such as Na1 counts that element's sites, in the structure's order.", "The formation energy is relative to bcc Na, bcc Nb, trigonal Se and orthorhombic S₈.", "Our list of phases has no other structure of this formula, so none was compared."], "structure": {"cell": {"a": 3.526, "c": 14.685}, "sites": [["Na", "1a", 0, 0, 0], ["Na", "1a", 0, 0, 0.4915], ["Nb", "1a", 0, 0, 0.2357], ["Nb", "1a", 0, 0, 0.7448], ["Se", "1b", "1/3", "2/3", 0.6323], ["Se", "1b", "1/3", "2/3", 0.8572], ["Se", "1c", "2/3", "1/3", 0.3488], ["S", "1c", "2/3", "1/3", 0.1326]], "relaxed_in": "r²SCAN", "before_relaxation": {"source": "a calculated one from the Open Quantum Materials Database", "space_group": "P3m1", "cell": {"a": 3.535, "c": 14.792}, "sites": [["Na", "1a", 0, 0, 0], ["Na", "1a", 0, 0, 0.4903], ["Nb", "1a", 0, 0, 0.235], ["Nb", "1a", 0, 0, 0.7431], ["Se", "1b", "1/3", "2/3", 0.6305], ["Se", "1b", "1/3", "2/3", 0.8558], ["Se", "1c", "2/3", "1/3", 0.3481], ["S", "1c", "2/3", "1/3", 0.1322]]}}, "values": {"formation_energy_eV_per_atom": -1.248, "energy_above_hull_meV_per_atom": 7, "cohesive_energy_eV_per_atom": 4.44, "band_gap_eV": 0.71, "gap_is_direct": false, "least_direct_gap_eV": 1.07, "density_g_per_cm3": 5.26, "volume_Å3_per_atom": 19.77, "magnetic_order": "none", "dimensions_of_bonding": 3, "is_polar": true, "nearest_neighbours_Å": {"Nb–S": 2.54, "Nb–Se": 2.62, "Na–S": 2.82, "Na–Se": 2.9}, "neighbours": {"Na1": "3 S at 2.82 Å and 3 Se at 2.92 Å [NaS₃Se₃ octahedron, angles 74 to 104°]", "Na2": "6 Se (3 at 2.90 and 3 at 2.92 Å)", "Nb1": "3 S at 2.54 Å, 3 Se at 2.63 Å, 1 Na at 3.46 Å and 6 Nb at 3.53 Å [NbS₃Se₃ trigonal prism]", "Nb2": "6 Se at 2.62 Å and 6 Nb at 3.53 Å [NbSe₆ trigonal prism]", "Se1, Se2 and Se3": "3 Nb at 2.62 to 2.63 Å and 3 Na at 2.90 to 2.92 Å", "S": "3 Nb at 2.54 Å and 3 Na at 2.82 Å"}, "shortest_distances_of_other_pairs_Å": {"Na–Na": 3.53}, "lowest_mixture_of_other_formulas": [{"formula": "NaNbSe2", "space_group": "P6_3/mmc", "share_of_atoms": 0.75, "formation_energy_eV_per_atom": -1.195, "structure_is_from": "the Materials Project"}, {"formula": "NaNbS2", "space_group": "P6_3/mmc", "share_of_atoms": 0.25, "formation_energy_eV_per_atom": -1.433, "structure_is_from": "the Materials Project"}], "energy_above_that_mixture_meV_per_atom": 7}, "notes_on_the_results": {"notes": ["Through its 3 Se and 3 S, Na1 shares faces with 2 Nb, edges with 6 Na, and corners with 12 Nb. Through its 6 Se, Na2 shares faces with 2 Nb, edges with 6 Na, and corners with 12 Nb. Through its 3 Se and 3 S, Nb1 shares faces with 2 Na, edges with 6 Nb, and corners with 12 Na. Through its 6 Se, Nb2 shares faces with 2 Na, edges with 6 Nb, and corners with 12 Na.", "The relaxed crystal is itself among the listed phases, one from OQMD.", "No moments survive from a start with parallel spins.", "The band gap is indirect, from Γ to a point near k = (0.16, 0.15, 0). The least direct gap lies at H. Here k is in the reciprocal axes of the conventional cell.", "At its size, the gap in r²SCAN is typically 20 to 40% too narrow, by our tests, and can be under half the real one."]}, "run_times": {"relaxation_and_ground_state": ["The learned potential PET-MAD, first guess at the structure, which DFT may not use (8 atoms): 15 s on 4 vCPUs (Intel Xeon).", "r²SCAN single point, 3 runs (8 atoms): from 8 s (98 k-points, spin-polarised) to 10 s (324 k-points) on 4 vCPUs (AMD EPYC), summing to 28 s.", "r²SCAN relaxation (8 atoms, 144 k-points, 5 steps): 13 s on 4 vCPUs (AMD EPYC).", "r²SCAN single point with band energies, 3 runs (8 atoms, 225 k-points): from 9 s (bands at 21 k-points) to 26 s (bands at 49 k-points) on 4 vCPUs, summing to 55 s.", "Together these used 7.4 vCPU-minutes."]}}